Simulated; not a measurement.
{"formula": "Sr2CaS3", "space_group": "P-3m1", "property": "Seebeck coefficient against doping and temperature", "of": {"carriers": "electrons"}, "method": {"name": "Boltzmann equation at a constant relaxation time, on HSE06's bands with spin–orbit coupling, as our own script fitted them to its levels and r²SCAN's", "program": "The DFT code and BoltzTraP2 26.3.1", "known_error": "In our only tests with gaps over 1 eV in r²SCAN, on three oxides and TiCoSb, whose gaps reach 2.2 eV, it fell short of all 14 measured coefficients, typically by a third. Our checks add no k-points between the lines that a note describes, so a value can occasionally be off by several times what they show, above all where many bands cross near an edge, as in a supercell."}, "notes": ["Each mass is that of one parabolic band with as many electrons and the same conductivity or Seebeck coefficient.", "The values without an axis are for grains of all orientations side by side.", "While one sign of carrier conducts, the coefficient depends on how the relaxation time changes with energy, and not on its length. The second set of values has scattering in proportion to the density of states, which in doped crystals missed measurements by more, nearly always falling short, and sometimes had the wrong sign.", "The highest power factor is sought among the dopings of 10¹⁷ to 10²¹ per cm³ that give the coefficient the carriers' own sign, and leave the Fermi level within 0.5 eV of the gap.", "Doping only moves the Fermi level in the static crystal's bands, which is crude at 10²¹ per cm³. Phonon drag and polarons are left out, and whether the crystal can be so doped or so heated isn't calculated.", "The remaining notes are on the crystal's structure and ground state.", "The gap in r²SCAN+rVV10 is typically 20 to 30% too narrow, by our tests."], "structure": {"cell": {"a": 4.173, "c": 10.232}, "sites": [["Sr", "2d", "1/3", "2/3", 0.3278], ["Ca", "1a", 0, 0, 0], ["S", "1b", 0, 0, 0.5], ["S", "2d", "1/3", "2/3", 0.845]], "relaxed_in": "r²SCAN+rVV10", "starting_structure": "a calculated one from the Open Quantum Materials Database"}, "values": {"net_doping_per_cm3": [1e+18, 1e+19, 1e+20, 1e+21], "seebeck_coefficient_microvolt_per_K": {"300 K": [-494, -298, -123, -31], "600 K": [-584, -386, -197, -60], "900 K": [-637, -439, -246, -88]}, "seebeck_coefficient_with_scattering_by_density_of_states_microvolt_per_K": {"300 K": [-450, -256, -91, -18], "600 K": [-538, -341, -156, -37], "900 K": [-590, -392, -201, -57]}, "seebeck_coefficient_by_axis_microvolt_per_K": {"a": {"300 K": [-494, -298, -123, -31], "600 K": [-584, -386, -197, -60], "900 K": [-637, -439, -246, -88]}, "c": {"300 K": [-494, -298, -123, -30], "600 K": [-583, -386, -197, -60], "900 K": [-636, -438, -245, -87]}}, "conductivity_over_relaxation_time_1e18_per_ohm_m_s": {"300 K": [0.069, 0.69, 6.8, 63], "600 K": [0.067, 0.67, 6.7, 62], "900 K": [0.066, 0.66, 6.5, 62]}, "conductivity_over_relaxation_time_by_axis_1e18_per_ohm_m_s": {"a": {"300 K": [0.069, 0.69, 6.8, 63], "600 K": [0.067, 0.67, 6.7, 62], "900 K": [0.066, 0.66, 6.6, 62]}, "c": {"300 K": [0.068, 0.68, 6.7, 62], "600 K": [0.067, 0.67, 6.6, 62], "900 K": [0.065, 0.65, 6.5, 61]}}, "fermi_level_above_the_conduction_band_bottom_eV": {"300 K": [-0.08, -0.02, 0.07, 0.35], "600 K": [-0.22, -0.1, 0.04, 0.34], "900 K": [-0.38, -0.2, 0.0, 0.33]}, "conductivity_mass_in_electron_masses": {"300 K": [0.41, 0.41, 0.42, 0.45], "600 K": [0.42, 0.42, 0.42, 0.45], "900 K": [0.43, 0.43, 0.43, 0.46]}, "seebeck_mass_in_electron_masses": {"300 K": [1.0, 1.0, 1.0, 1.0], "600 K": [1.0, 1.0, 1.0, 1.0], "900 K": [1.0, 1.0, 1.0, 1.0]}, "highest_power_factor_over_relaxation_time_1e10_W_per_m_K2_s": {"300 K": 10, "600 K": 29, "900 K": 51}, "doping_at_that_power_factor_per_cm3": {"300 K": 8e+19, "600 K": 2e+20, "900 K": 4e+20}, "seebeck_coefficient_at_that_power_factor_microvolt_per_K": {"300 K": -136, "600 K": -134, "900 K": -134}, "gap_of_these_bands_eV": 3.36}, "ground_state": {"method": "r²SCAN+rVV10", "program": "dft", "energy_above_hull_meV_per_atom": 12, "magnetic_order": "none"}, "notes_on_the_results": {"notes": ["The bands are r²SCAN's, corrected by a fit to HSE06's own levels at 58 k-points. Near the edges the fit misses a point that is left out of it by about 1 meV, on average.", "The bands have a gap of 3.36 eV, against a gap of 2.80 eV in r²SCAN with spin–orbit coupling.", "Within 0.3 eV of their bottom, the conduction bands have minima at M (3 valleys). Valleys with a barrier of under 15 meV between them count as one. Where two bands cross, the interpolation can make the crossing look like a valley.", "The sums count the calculated bands' states within 1.2 eV of the band edges, with BoltzTraP2's limit on the Fermi function's argument (fd._FD_XMAX) set to 60. For the second set, our script finds the mean squared velocity at each energy in bins of 0.005 meV, on up to eight randomly shifted k-meshes.", "BoltzTraP2 interpolated the bands from 524 k-points that symmetry leaves distinct, and misses further points near the edges by about 2 meV. The crystal's lattice planes lie up to 10.2 Å apart, so each k-point near a band edge was put on a line of 12 across the zone, at right angles to those planes. As a check, the sums were repeated with lines of half as many, and with a Fourier series that is smoother from one line to the next, each time with other random shifts. That changes the given tables of Seebeck coefficients and conductivities by 4% or less, with a coefficient's size taken as at least 86 μV/K and at most 500."]}, "run_times": {"this_property": ["r²SCAN single point, 2 runs (6 atoms): 5 s (72 k-points) and 6 s (243 k-points) on 4 vCPUs (AMD EPYC).", "r²SCAN single point with band energies, 2 runs (6 atoms, 72 k-points): 6 s (bands at 11 k-points) and 8 s (bands at 58 k-points) on 4 vCPUs (AMD EPYC).", "r²SCAN+SOC single point with band energies, 3 runs (6 atoms, 72 k-points): from 8 s (bands at 31 k-points) to 12 s (bands at 118 k-points) on 16 vCPUs, summing to 31 s.", "r²SCAN+SOC single point with band energies (6 atoms, 72 k-points, bands at 10 k-points): 12 s on 4 vCPUs (AMD EPYC).", "Gaussian-process model of a hybrid's correction to the bands, 3 runs: 1 to 2 s each on 4 vCPUs (Intel Xeon), summing to 4 s.", "HSE06+SOC single point with band energies, 2 runs (6 atoms, 50 k-points, light settings): 60 s (bands at 20 k-points) and 92 s (bands at 28 k-points) on 16 vCPUs (AMD EPYC).", "r²SCAN+SOC single point with band energies, 2 runs (6 atoms, 72 k-points): 68 s (bands at 155 k-points) and 70 s (bands at 156 k-points) on 16 vCPUs (Intel Xeon).", "BoltzTraP2, band interpolation and Boltzmann transport, 3 runs (6 atoms, 9 bands): from 16 s to 20 s (both of those: 524 irreducible k-points) on 4 vCPUs (AMD EPYC), summing to 54 s.", "BoltzTraP2, band interpolation and search for valleys (6 atoms, 9 bands, 219 irreducible k-points): 3 s on 4 vCPUs (AMD EPYC).", "Together these used 92 vCPU-minutes."]}}